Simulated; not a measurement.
{"formula": "Hf3TiIn", "space_group": "Cmcm", "property": "plasma frequency and Fermi velocity", "method": {"name": "r²SCAN", "program": "The DFT code and BoltzTraP2 26.3.1", "known_error": "In our tests on 28 metals, its plasma frequencies missed the measured ones by 13% in the median and were mostly too high, most of all in the magnets Fe and FeSn, at 1.7 and 2.6 times the measured."}, "notes": ["BoltzTraP2 interpolated the bands from 1224 irreducible k-points. The sums over the Fermi surface are at 300 K, without spin–orbit coupling. The plasma frequency is Drude's, unscreened. All electrons are taken to have one mean free path λ, which isn't calculated. Correlations that make electrons heavier are left out."], "values": {"plasma_frequency_eV": 2.65, "rms_fermi_velocity_1e5_m_per_s": 2.55, "resistivity_times_mean_free_path_1e-16_ohm_m2": 19.7, "lowest_plasma_frequency_eV": 1.96, "highest_plasma_frequency_eV": 3.09, "resistivity_times_mean_free_path_along_best_axis_1e-16_ohm_m2": 15.1, "resistivity_times_mean_free_path_along_worst_axis_1e-16_ohm_m2": 35.9}, "structure": {"cell": {"a": 4.16, "b": 22.954, "c": 4.395}, "sites": [["Hf", "4c", 0, 0.0501, 0.25], ["Hf", "4c", 0, 0.6585, 0.25], ["Hf", "4c", 0, 0.8443, 0.25], ["Ti", "4c", 0, 0.2524, 0.25], ["In", "4c", 0, 0.4445, 0.25]], "relaxed_in": "r²SCAN", "starting_structure": "a calculated one from the Alexandria database"}, "ground_state": {"method": "r²SCAN", "program": "dft", "energy_above_hull_meV_per_atom": 56, "magnetic_order": "none"}, "notes_on_the_results": {"notes": ["The plasma frequency is 3.09 eV along c, 2.76 along a and 1.96 along b, with a root mean square of 2.65. On their own k-mesh, these sums have 0.87 states per eV and atom at the Fermi level.", "The resistivity times λ is 15.1 × 10⁻¹⁶ Ω m² along c, 17.1 along a and 35.9 along b, with a harmonic mean of 19.7."]}, "run_times": {"this_property": ["r²SCAN single point with band energies, 7 runs (10 atoms, 240 k-points): from 25 s (bands at 224 k-points) to 79 s (bands at 320 k-points) on 16 vCPUs (Intel Xeon), summing to 5.5 min.", "BoltzTraP2, band interpolation and Boltzmann transport, 4 runs (10 atoms): from 3 s (9 bands, 85 irreducible k-points) to 11 s (9 bands, 1,224 irreducible k-points) on 4 vCPUs (AMD EPYC), summing to 21 s.", "Together these used 89 vCPU-minutes."]}}